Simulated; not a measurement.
{"formula": "Sr2InGaO5", "space_group": "Cmc2_1", "property": "large polarons", "method": {"name": "r²SCAN, by Fröhlich's model and Feynman's solution of it, from the band masses, the Born charges and the vibrations at Γ", "program": "dft", "known_error": "In our tests on six simple semiconductors and halides, the electrons' coupling lay within 20% of the value that follows from measurements in five (listed by Devreese, arXiv:cond-mat/0004497) and was half of it in CuCl (whose measured phonon we took from memory), and holes, edges of d or f bands and compounds of Pb, Bi or Po weren't tested."}, "notes": ["Spin–orbit coupling is left out. Where an edge is made of the levels of In, other than s levels, it can change that carrier's mass severalfold, and the other values change with the mass.", "Masses are in electron masses, at the polar phonons' energy from each band edge, and α is the Fröhlich coupling. The model leaves out short-range forces, which can trap a carrier whatever its α.", "Here k is in the reciprocal vectors of the cell that is given.", "The remaining notes are on the crystal's structure and ground state.", "The gap in r²SCAN is typically 20 to 30% too narrow, by our tests."], "structure": {"cell": {"a": 3.286, "b": 14.198, "c": 10.529}, "sites": [["Sr", "4a", 0, 0.1184, 0], ["Sr", "4a", 0, 0.1324, 0.4251], ["In", "4a", 0, 0.2177, 0.7047], ["Ga", "4a", 0, 0.4948, 0.2376], ["O", "4a", 0, 0.0539, 0.6758], ["O", "4a", 0, 0.2868, 0.0685], ["O", "4a", 0, 0.2955, 0.3385], ["O", "4a", 0, 0.3764, 0.6962], ["O", "4a", 0, 0.5002, 0.9121]], "relaxed_in": "r²SCAN", "starting_structure": "a calculated one from the Alexandria database"}, "values": {"electron_frohlich_coupling": 1.62, "electron_polaron_binding_meV": 98, "electron_polaron_mass_m_e": 0.44, "hole_frohlich_coupling": 5.28, "hole_polaron_binding_meV": 343, "hole_polaron_mass_m_e": null, "mean_longitudinal_polar_phonon_meV": 59}, "ground_state": {"method": "r²SCAN", "program": "dft", "energy_above_hull_meV_per_atom": 21, "magnetic_order": "none"}, "notes_on_the_results": {"notes": ["ε∞ is 3.84 and ε₀ is 12.8, and 1/ε∞ − 1/ε₀, as a mean over directions, is 0.182. The longitudinal polar modes that screen most lie between 30 and 80 meV.", "Electrons, at Γ: the conductivity mass is 0.33, and α uses ⟨√m⟩² = 0.33. Summed over the polar modes, α is 1.62, and with a mean phonon of 59 meV the length √(ħ/2mω) is 14.0 Å. The polaron is bound by 97.8 meV, and its mass is 0.44.", "Holes, at a point near k = (0.28, 0, 0): the conductivity mass is 2.9, and α uses ⟨√m⟩² = 3.6. Summed over the polar modes, α is 5.28, and with a mean phonon of 60 meV the length √(ħ/2mω) is 4.2 Å. The polaron is bound by 343 meV, and its mass is 46. With the band's anisotropy, the coupling is taken to add to the polaron's mass as α = 7.11 would in a round band. By direction and band, the masses run from about 1.3 to 9.4 or more, so one mass stands for them only roughly. The polaron's mass counts as no value, since at so strong a coupling it rises steeply with any error in α, and the carrier may trap itself. At 0.47 Å⁻¹ from this edge the band is still within 0.03 eV of it, where even the heaviest fitted mass would put it 0.09 eV away. So the band is flatter along that way than the model takes it to be, or has another valley there, and these carriers' values are rough."]}, "run_times": {"this_property": ["r²SCAN DFPT Γ-point phonons, permittivity and Born charges with their ground state (18 atoms, 81 k-points, further k-points of its own for the field's response): 52 s on 16 vCPUs (AMD EPYC).", "r²SCAN single point with band energies, 2 runs (18 atoms, 81 k-points): 8 s (bands at 56 k-points) and 15 s (bands at 98 k-points) on 16 vCPUs (AMD EPYC).", "Together these used 20 vCPU-minutes."]}}